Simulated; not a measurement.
{"formula": "Ag5Sb", "space_group": "Cmmm", "property": "Mössbauer parameters", "of": {"nucleus": "121Sb"}, "method": {"name": "r²SCAN", "program": "dft", "known_error": "In our tests its isomer shifts missed 16 measured ones by 0.5 mm/s on average, and its quadrupole couplings missed 83 measured ones of various elements, three of them Sb's, by 10% in the median."}, "notes": ["The parameters are for atoms at rest. Velocities are for the γ ray of 37.13 keV. The coupling is eQVzz, for the ground level's tabulated quadrupole moment Q of −543 mb (Stone, IAEA, INDC(NDS)-0833, 2021).", "The isomer shift is against InSb, from the density at the nucleus by a straight line that is fitted to the measured shifts of 16 sites. In our tests that line put InSb itself at +0.47 mm/s, and not at zero. How well it ranks similar crystals hasn't been tested.", "Spin–orbit coupling is left out, which can move the gradients at and beside Sb. In our tests it moved some heavy elements' by next to nothing, and Bi's in Bi₂Se₃ by over half."], "structure": {"cell": {"a": 4.179, "b": 12.781, "c": 4.188}, "sites": [["Ag", "2a", 0, 0, 0], ["Ag", "4i", 0, 0.3279, 0], ["Ag", "4j", 0, 0.1703, 0.5], ["Sb", "2c", 0.5, 0, 0.5]], "relaxed_in": "r²SCAN", "starting_structure": "a calculated one from the Alexandria database"}, "values": {"sites": {"Sb": {"isomer_shift_mm_per_s": -1.29, "quadrupole_coupling_mm_per_s": -2.11, "Vzz_1e21_V_per_m2": 4.8, "asymmetry": 0.0, "Vzz_axis": "along b"}}}, "ground_state": {"method": "r²SCAN", "program": "dft", "energy_above_hull_meV_per_atom": 37, "magnetic_order": "none"}, "notes_on_the_results": {"notes": ["By Löwdin's projections, Sb's valence shell holds 1.82 s and 3.94 p electrons, of which the p orbital along the axis of Vzz holds 1.31 electrons, and the two across it 1.32 each on average. These counts move charge from anions to cations, so they compare only between sites with like neighbours, and to about 0.03 electron. In our tests an imbalance of under 0.2 electron followed the gradient poorly. In a few test crystals an s electron was worth about −19 mm/s of shift, and a p electron +1."]}, "run_times": {"this_property": ["r²SCAN single point with electric field gradients (6 atoms, 3,600 k-points): 27 s on 16 vCPUs (Intel Xeon).", "r²SCAN single point with electric field gradients (6 atoms, 1,728 k-points): 59 s on 4 vCPUs (Intel Xeon).", "r²SCAN single point (6 atoms, 768 k-points): 45 s on 4 vCPUs (Intel Xeon).", "Together these used 14 vCPU-minutes."]}}